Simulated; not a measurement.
{"formula": "RbK2Cu3P2", "space_group": "R-3m", "property": "Bader charges", "method": {"name": "r²SCAN, with Bader's analysis of the density", "program": "our DFT code", "known_error": "In our tests on over 100 crystals, our DFT code's and VASP's mean charges of an element differed by 0.01 e in the median, and by about 0.3 e at most, in perchlorates, where our DFT code's match a calculation with all the electrons."}, "notes": ["A Bader charge is not an oxidation state: in a salt it's usually smaller, and in an alloy it also counts how the atoms share the space.", "Our own script averages the atoms' charges, and gives any maximum of the density on a bond between two like atoms of a non-metal or metalloid to those atoms.", "The remaining notes are on the crystal's structure and ground state.", "The gap in r²SCAN is typically 20 to 30% too narrow, by our tests."], "structure": {"cell": {"a": 5.714, "c": 20.111}, "sites": [["Rb", "3a", 0, 0, 0], ["K", "6c", 0, 0, 0.4089], ["Cu", "9d", 0.5, 0, 0.5], ["P", "6c", 0, 0, 0.2416]], "relaxed_in": "r²SCAN", "starting_structure": "a calculated one, made by putting other elements into a structure from the Materials Project or the Crystallography Open Database and relaxing it with the learned potential PET-OMat"}, "values": {"mean_charges_e": {"Rb": 0.76, "K": 0.76, "Cu": 0.0, "P": -1.14}, "mean_basin_volumes_Å3": {"Rb": 28.1, "K": 20.5, "Cu": 19.2, "P": 31.3}}, "ground_state": {"method": "r²SCAN", "program": "our DFT code", "energy_above_hull_meV_per_atom": 0, "magnetic_order": "none"}, "run_times": {"this_property": ["Our DFT code, r²SCAN single point with Bader charges (8 atoms, 245 k-points): 36 s on 4 vCPUs (Intel Xeon)."]}}